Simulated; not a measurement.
{"formula": "CuGaAl4Se8", "space_group": "P-42m", "property": "piezoelectric response", "method": {"name": "r²SCAN, from the Berry phases and stresses of strained cells, the Born charges and the vibrations at Γ, at 0 K", "program": "dft", "known_error": "In our tests of r²SCAN on three crystals like wurtzite, d₃₃ was 2 to 20% from the measured one, and a soft crystal's coefficients, or those whose electrons' and atoms' parts largely cancel, can be much further off."}, "notes": ["The coefficients are the independent ones of one domain, in Voigt's notation, with x along a and y in the plane of a and b. e is for a held strain, and d for a free crystal. Both change sign in the inverted crystal.", "The remaining notes are on the crystal's structure and ground state.", "r²SCAN puts Cu's and Ag's filled d levels too high, so such a compound's gap is typically 0.6 to 1.1 eV too narrow, and can close."], "caution": "Some of these results are doubtful; see the notes after them.", "structure": {"cell": {"a": 5.458, "c": 11.204}, "sites": [["Cu", "1a", 0, 0, 0], ["Ga", "1b", 0.5, 0.5, 0.5], ["Al", "4m", 0, 0.5, 0.246], ["Se", "4n", 0.2366, 0.2366, 0.382], ["Se", "4n", 0.2573, 0.2573, 0.876]], "relaxed_in": "r²SCAN", "starting_structure": "a calculated one, made by putting other elements into a structure from the Materials Project or the Crystallography Open Database and relaxing it with the learned potential PET-OMat"}, "values": {"largest_longitudinal_e_C_per_m2": 0.09, "largest_longitudinal_d_pC_per_N": 1.3, "largest_shear_d_pC_per_N": 2.5, "size_of_hydrostatic_d_pC_per_N": 0.0, "largest_longitudinal_g_mV_m_per_N": 16.0, "largest_thickness_coupling_k2_percent": 0.1, "largest_shear_thickness_coupling_k2_percent": 0.2, "largest_clamped_film_e31f_C_per_m2": 0.08, "largest_harvesting_figure_GPa": 0.08, "e_C_per_m2": {"e14": -0.08, "e36": -0.07}, "d_pC_per_N": {"d14": -2.5, "d36": -1.6}, "elastic_constants_GPa": {"C11": 70.2, "C12": 41.3, "C13": 30.8, "C33": 65.0, "C44": 32.4, "C66": 46.1}}, "ground_state": {"method": "r²SCAN", "program": "dft", "energy_above_hull_meV_per_atom": 9, "magnetic_order": "none"}, "notes_on_the_results": {"notes": ["The longitudinal e is largest in size along (x, y, z) = (0.58, 0.58, 0.58), at −0.09 C/m². Of that, +0.57 comes from the electrons with the atoms held, and −0.66 from the atoms' shifts.", "A plate's most nearly longitudinal thickness vibration has a coupling k² of up to 0.1%, with the plate's normal along (x, y, z) = (0.55, 0.55, 0.63). Along it, the static permittivity with the cell held is 8.8, and the stiffness against stretching is 93 GPa. A shear thickness vibration's k² is up to 0.2%, with the normal along the lattice's [110]. Its motion is along (x, y, z) = (0.00, 0.00, 1.00), with an e of 0.08 C/m² in size and a stiffness at zero field of 32.4 GPa. The static permittivity along that normal is 9.0.", "In a film that its substrate holds in the plane, the transverse coefficient e₃₁,f, which is the charge on its faces for a stretch in the plane, is up to 0.08 C/m² in size, with the film's normal along a. With that normal, e₃₁,f is −0.08 C/m² for a stretch along (x, y, z) = (0.00, 0.71, 0.71), against +0.08 for one across that. Of the −0.08, +0.52 comes from the electrons with the atoms held, and −0.60 from the atoms' shifts, to which the vibration at 360 cm⁻¹ (75% Al and 25% Se, by kinetic energy) gives −0.30. The harvesting figure e₃₁,f²/ε is up to 0.08 GPa, with the normal along a, where the film's relative permittivity is 9.0.", "In size, the largest longitudinal d is 1.3 pC/N, along (x, y, z) = (0.58, 0.58, 0.58). The largest voltage coefficient g of a plate with electrodes on its faces, which is d over the free crystal's permittivity, both along its normal, is 16.0 mV m/N, along (x, y, z) = (0.58, 0.58, 0.58). The largest shear coefficient of any cut is 2.5 pC/N in size, with the field along a, and the shear in the plane normal to the field. The crystal isn't polar, so an equal pressure on all sides gives no polarisation.", "No total e here reaches 0.1 C/m², and two programs' values can differ by 0.02 C/m², so e and the figures that follow from it are rough."]}, "run_times": {"this_property": ["r²SCAN DFPT Γ-point phonons, permittivity and Born charges with their ground state (14 atoms, 64 k-points, further k-points of its own for the field's response): 87 s on 16 vCPUs (AMD EPYC).", "r²SCAN single point with Berry-phase polarisation, 5 runs (14 atoms, 108 k-points): 22 to 38 s each on 4 vCPUs (AMD EPYC), summing to 2.5 min.", "Together these used 33 vCPU-minutes."]}}